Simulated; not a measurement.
{"formula": "CeAgBr6", "space_group": "P-1", "property": "band gap", "method": {"name": "HSE06, without phonons or spin–orbit coupling", "program": "dft", "known_error": "We have no test on such magnets, and in our tests on 44 magnetic insulators of 3d metals HSE06 missed the measured gap by 0.7 eV on average."}, "notes": ["Whether the gap is direct is judged in the zone of the magnetic cell, which is twice as large as the crystal's primitive cell and folds its bands.", "The remaining notes are on the crystal's structure and ground state.", "r²SCAN leaves the 4f electron of trivalent Ce at the Fermi level, which can make an insulator a metal. A partly filled 4f shell has several states in r²SCAN, and a calculation can end in one that is up to 0.1 eV per atom above the lowest.", "r²SCAN+rVV10 can choose the wrong magnetic order, or give one to a crystal that really has none."], "caution": "The crystal's structure or ground state is in some doubt; see the notes after the results.", "values": {"band_gap_eV": 1.0, "gap_type": "indirect, but nearly direct", "least_direct_gap_eV": 1.01, "sizes_of_the_largest_moments_within_atomic_spheres_μB": {"Ag": 0.27, "Br": 0.12}}, "structure": {"cell": {"a": 6.583, "b": 6.62, "c": 6.946, "alpha": 78, "beta": 86.72, "gamma": 61.86}, "sites": [["Ag", "1a", 0, 0, 0], ["Ce", "1b", 0, 0, 0.5], ["Br", "2i", 0.0168, 0.3173, 0.7106], ["Br", "2i", 0.3018, 0.0335, 0.2044], ["Br", "2i", 0.354, 0.6575, 0.7483]], "relaxed_in": "r²SCAN+rVV10", "starting_structure": "a calculated one from the Alexandria database"}, "ground_state": {"method": "r²SCAN+rVV10", "program": "dft", "energy_above_hull_meV_per_atom": 56, "band_gap_eV": 0.26, "magnetic_order": "antiferromagnetic"}, "notes_on_the_results": {"notes": ["The remaining notes are on the crystal's structure and ground state.", "The crystal's relaxation began in space group C2/m with 8 atoms in the primitive cell, and didn't keep that symmetry.", "Against the structure on which the magnetic orders were first compared, the lowest one's relaxation strains the crystal by up to 8.3% and shifts atoms by up to 0.33 Å.", "Its Ce comes out tetravalent, with no moment, which is doubtful in a compound without N, O, F or Cl: in our tests Ce was trivalent in all 30 such compounds that had a gap and a measured structure, though most of their formulas ask for that. So the real crystal, if it exists, may have moments on Ce, and then a narrower gap or none, whatever the method's usual error."]}, "run_times": {"this_property": ["HSE06 single point with band energies, 2 runs (16 atoms, 18 k-points, spin-polarised): 11 min (bands at 7 k-points) and 12 min (bands at 12 k-points) on 32 vCPUs (Intel Xeon).", "PBEsol+U single point (16 atoms, 8 k-points, spin-polarised): 18 s on 4 vCPUs (Intel Xeon).", "HSE06 single point (16 atoms, 18 k-points, spin-polarised): 5.0 min on 32 vCPUs (Intel Xeon).", "Together these used 15 vCPU-hours."]}}